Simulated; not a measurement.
{"title": "First ligand exchange, on hydroxylated monoclinic HfO₂(-111), with 2.3 terminal OH and 2.3 bridging OH per nm²: SnI₄ binds at O–H and loses I as HI", "sort": "first ligand exchange", "process": "Steps of this sort occur in a precursor's half-cycle of atomic layer deposition. These molecules and this surface are one of many combinations that were calculated for comparison, and need not be a working process.", "equation": "O–H* + SnI₄ → O–SnI₃* + HI", "notation": "A star marks what is bound to the surface.", "surface": "hydroxylated monoclinic HfO₂(-111), with 2.3 terminal OH and 2.3 bridging OH per nm²", "molecules": ["SnI₄, tin tetraiodide", "HI, hydrogen iodide"], "series": [{"series": "on several surfaces: SnI₄ binds at X–H and loses I as HI", "what_changes": "the surface", "here": "hydroxylated monoclinic HfO₂(-111), with 2.3 terminal OH and 2.3 bridging OH per nm²"}, {"series": "on hydroxylated monoclinic HfO₂(-111), with 2.3 terminal OH and 2.3 bridging OH per nm²: MI₄ binds at O–H and loses I as HI", "what_changes": "the central atom M", "here": "Sn"}, {"series": "on hydroxylated monoclinic HfO₂(-111), with 2.3 terminal OH and 2.3 bridging OH per nm²: SnL₄ binds at O–H and loses L as HL", "what_changes": "the ligand L", "here": "I"}], "method": {"slab": "The slab was cut from the bulk crystal, with 3 trilayers, of which the lowest is held. Water was split on it, at places that were sought with the learned potential PET-MAD and ranked in r²SCAN+rVV10. Its back has the same ending, which is held too. The cell has r²SCAN+rVV10's own lattice constants. A terminal OH can lean over to bridge two Hf at almost no change of energy, so an adsorbate can move it. On the like face of ZrO₂ every OH is bridging. For this record DFT relaxed all but the 45 held atoms of the slab's 126 (Hf₃₆H₁₂O₇₈), in a periodic cell of 11.87 by 12.09 Å at 114° (1.31 nm²) that is 27.5 Å high. Any DFT that went into making the slab beforehand, as for its lattice constants, was done in our DFT code, another plane-wave PAW code.", "dft": "Plane-wave PAW DFT in VASP 6.6.1, with a cutoff of 500 eV, the Γ point alone, Gaussian smearing of 0.01 eV and a dipole correction. Each gas is one molecule in a box, at the same cutoff. The PAW datasets are VASP's H_GW, Hf_sv_GW, I, O_GW_new and Sn_d, whose projectors are applied in real space on slabs. Structures were converged on r²SCAN+rVV10's own forces, to 0.03 eV/Å unless a doubt says otherwise, by our optimiser, in which a learned potential only chooses the next point. Each energy is then a single point from a fresh start, with its total moment held at a whole number. Where a closed shell on a slab had orbitals that polarise easily, or a narrow gap, a start with opposed moments was tried too, and a triplet if that won, if the gap was narrow or, in r²SCAN+rVV10, if one atom had filled and empty levels close together. A molecule with a small gap was tried at other total moments. Other methods began from r²SCAN+rVV10's moments, and on a slab kept an open shell's total. The lowest state is given, and that search can miss a lower one. The values in HSE06-D3(BJ), rev-vdW-DF2 and RPBE are such single points on r²SCAN+rVV10's structures, and not those methods' own minima or saddles. RPBE has no dispersion term, so can put a state that dispersion binds, as it does a large adsorbed molecule, far too high. Short launches in RPBE start each run, seed its spins, and print the charges of r²SCAN+rVV10's orbitals, which they then hold still. Their energies and forces, of which VASP can warn, aren't used.", "search": "Paths were searched with the potential PET-MAD (PET-MAD-S 1.6, learned from r²SCAN without spin), with D3(BJ) added. From 26 choices of reacting atoms it relaxed 216 poses with the bonds half made, tried to climb from 32 of them to saddles, and drove the bonds from 20 other starts, and found 5 paths, repeats included. The choices were of these sorts: at an OH bonded to one Hf, with that group's own hydrogen; at an OH bonded to two Hf, with that group's own hydrogen; at an OH bonded to two Hf, with the proton of a neighbour, an OH bonded to one Hf; at an OH bonded to one Hf, with the proton of a neighbour, an OH bonded to two Hf; at an O atom bonded to three Hf, with the proton of a neighbour, an OH bonded to two Hf; at an O atom bonded to three Hf, with the proton of a neighbour, an OH bonded to one Hf; at an OH bonded to one Hf, with that group's own hydrogen, from a start that also touches an O atom bonded to three Hf; at an OH bonded to two Hf, with that group's own hydrogen, from a start that also touches an OH bonded to one Hf; and 2 more. A second learned potential made 159 further searches for saddles and relaxed 200 poses of the adsorbed gas. The path that is given began as the second potential's proposal. 5 of the lowest paths were then tried in DFT. The record gives one that runs downhill from the gas if there is one, and otherwise the lowest, preferring those without side reactions. Each saddle has a negative curvature in DFT, and was followed down on both sides. A lower path, or another reaction altogether, may exist. Any barrier between the gas and the path's start wasn't searched for in DFT.", "zero_point_terms": "They are harmonic, from the vibrations of 11 atoms at and around the reacting bonds, with all the others held. Each is for r²SCAN+rVV10's own states, and needn't suit a method whose value is between others. DFT's are from central differences of 0.03 Å, which soften the turning of an X–H, so that a free H₂'s or HF's reads up to about 200i cm⁻¹. "}, "known_errors": ["This sort of step missed our check against measurements. Against 4 measured apparent activation energies, of silanes with silica's OH and of water with Al–CH₃, with zero-point terms added, r²SCAN+rVV10 was off by 0.27 eV on average (31% of their mean size), and too low in 2. On the same structures the error was 0.26 eV (30%) in HSE06-D3(BJ), 0.28 eV (33%) in rev-vdW-DF2, 0.48 eV (56%) in RPBE. Of 5 differences over 0.3 eV between those cases, r²SCAN+rVV10 had the right sign in 3, and was off by 0.45 eV (55%) on average. One reference was measured in supercritical CO₂, and one is our slope through two measured rates. No barrier of a metal precursor, or on a nitride, was checked. As a rough test of energies, one molecule's ligand exchanges in r²SCAN+rVV10 released this share of a whole cycle's measured heat, which includes the film's condensation: 72% for Al₂O₃. These checks, and any counts of repeated searches, are from calculations in our DFT code, another code. On our DFT code's structures for 81 cases, VASP's barriers and energies differed from that code's by a mean 0.016 eV in r²SCAN+rVV10 (1.4% of their mean size), by 0.009 eV or less in HSE06-D3(BJ) and RPBE (under 1%), and by 0.031 eV in rev-vdW-DF2 (3%). In the 38 quickest of 64 cases that were repeated whole, r²SCAN+rVV10's values differed by a median 0.013 eV (1%). But three of those searches ended with another path or site, and had values up to fourfold, or 1.5 eV, apart.", "In 97 random steps of this kind, searched with one potential, a second search with twice the tries found a path more than 0.1 eV lower, or one with no barrier, in 16, where barriers averaged 0.9 eV. Three slower ones hadn't ended, and neither search can find a mechanism that wasn't among its routes.", "In our DFT code, a finer k-mesh moved barriers and reaction energies by under 0.01 eV on average (under 1%), and by 0.17 eV at most.", "Energies are electronic ones, extrapolated to no smearing, with no zero-point, thermal or entropy terms and no spin–orbit coupling. They hold for this slab and coverage, and the slab's size wasn't varied for this case."], "doubts": ["Some of these results are doubtful; see the notes after them."], "reacting_bonds": {"site_and_mechanism": "at an O atom bonded to three Hf, with the proton of a neighbour, an OH bonded to one Hf", "bonds_to_form": ["H124–I129", "Sn127–O109"], "bonds_to_break": ["O121–H124"], "bonds_free_to_break_or_stay": ["Sn127–I129"]}, "outcome": "Three saddles were found on the path. The path's largest rise is from intermediate 2 to the products apart.", "values": [{"quantity": "barrier", "definition": "The energy of saddle 3 less that of intermediate 2. It's the path's largest rise from a minimum to a later saddle. In RPBE, another of the path's saddles or minima gives a larger value, which is the one given.", "eV": {"r²SCAN+rVV10": 1.01, "HSE06-D3(BJ)": 1.08, "rev-vdW-DF2": 0.88, "RPBE": 0.92}, "agreement": "The slab's 3 methods with dispersion span 0.20 eV, or 20% of r²SCAN+rVV10's value.", "zero_point_term_to_add_eV": {"r²SCAN+rVV10": -0.14}}, {"quantity": "saddle's energy from the gas", "definition": "The energy of saddle 3 less that of the reactants apart. It's negative where the saddle lies below the gas's level.", "eV": {"r²SCAN+rVV10": -0.87, "HSE06-D3(BJ)": -1.31, "rev-vdW-DF2": -0.62, "RPBE": 1.41}, "agreement": "The slab's 3 methods with dispersion agree on the sign, and span 0.69 eV, or 79% of r²SCAN+rVV10's value. RPBE, without dispersion, has the opposite sign to r²SCAN+rVV10.", "zero_point_term_to_add_eV": {"r²SCAN+rVV10": -0.13}}, {"quantity": "reverse barrier, out of an earlier well", "definition": "The energy of saddle 1 less that of intermediate 2. It's the largest such rise on the way back from the path's end. Intermediate 2 comes before the step's own change is complete, and from the path's end back to it the largest rise is only 0.04 eV in r²SCAN+rVV10.", "eV": {"r²SCAN+rVV10": 0.92, "HSE06-D3(BJ)": 0.96, "rev-vdW-DF2": 0.81, "RPBE": 0.65}, "agreement": "The slab's 3 methods with dispersion span 0.15 eV, or 16% of r²SCAN+rVV10's value.", "zero_point_term_to_add_eV": {"r²SCAN+rVV10": 0.01}}, {"quantity": "largest rise", "definition": "Each method's own largest rise from one state to a later one, between the reactants and the products, among the states that it calculated. In r²SCAN+rVV10 it's from intermediate 2 to the products apart.", "eV": {"r²SCAN+rVV10": 1.61, "HSE06-D3(BJ)": 1.83, "rev-vdW-DF2": 1.41, "RPBE": 1.41}, "agreement": "The slab's 3 methods with dispersion span 0.42 eV, or 26% of r²SCAN+rVV10's value.", "zero_point_term_to_add_eV": {"r²SCAN+rVV10": -0.16}}, {"quantity": "adsorption energy", "definition": "The energy of the adsorbed complex less that of the reactants apart. It's negative where the gas binds, before it reacts. Only places near the reacting sites were searched.", "eV": {"r²SCAN+rVV10": -1.41, "HSE06-D3(BJ)": -1.85, "rev-vdW-DF2": -1.16, "RPBE": 0.49}, "agreement": "The slab's 3 methods with dispersion agree on the sign, and span 0.69 eV, or 49% of r²SCAN+rVV10's value. RPBE, without dispersion, has the opposite sign to r²SCAN+rVV10.", "zero_point_term_to_add_eV": {"r²SCAN+rVV10": 0.03}}, {"quantity": "reaction energy", "definition": "The energy of the products apart less that of the reactants apart. It's negative where the step releases energy. The surface after was relaxed from this path's end, and may not be in its lowest form.", "eV": {"r²SCAN+rVV10": -0.27, "HSE06-D3(BJ)": -0.56, "rev-vdW-DF2": -0.09, "RPBE": 1.18}, "agreement": "The slab's 3 methods with dispersion agree on the sign, and span 0.47 eV, or 174% of r²SCAN+rVV10's value. RPBE, without dispersion, has the opposite sign to r²SCAN+rVV10.", "zero_point_term_to_add_eV": {"r²SCAN+rVV10": -0.15}}, {"quantity": "reaction energy before anything leaves", "definition": "The energy of the path's end less that of the reactants apart.", "eV": {"r²SCAN+rVV10": -0.91, "HSE06-D3(BJ)": -1.35, "rev-vdW-DF2": -0.66, "RPBE": 1.34}, "agreement": "The slab's 3 methods with dispersion agree on the sign, and span 0.69 eV, or 76% of r²SCAN+rVV10's value. RPBE, without dispersion, has the opposite sign to r²SCAN+rVV10.", "zero_point_term_to_add_eV": {"r²SCAN+rVV10": -0.11}}, {"quantity": "desorption energy of what leaves", "definition": "The energy of the products apart less that of the path's end. It includes the surface's relaxation afterwards, and no barrier to it was searched for.", "eV": {"r²SCAN+rVV10": 0.64, "HSE06-D3(BJ)": 0.79, "rev-vdW-DF2": 0.58, "RPBE": -0.16}, "agreement": "The slab's 3 methods with dispersion agree on the sign, and span 0.21 eV, or 33% of r²SCAN+rVV10's value. RPBE, without dispersion, has the opposite sign to r²SCAN+rVV10.", "zero_point_term_to_add_eV": {"r²SCAN+rVV10": -0.03}}], "rate_constants": {"about": "log₁₀ of rates in s⁻¹ over one saddle at one site, by harmonic transition-state theory. Each takes its method's energies, and r²SCAN+rVV10's quantum vibrations of the atoms that the zero-point terms cover, with those under 50 cm⁻¹ raised to that. The spread is that of the methods with dispersion. It isn't the whole error, since tunnelling, other paths, anharmonic motion and the other atoms' entropy are left out. None is given where a barrier is too low for the theory, or from a molecule that the method binds by under 3kT. They haven't been checked against measurements, and aren't rates of growth or etching.", "tables": [{"of": "From intermediate 2 over saddle 3. In RPBE another saddle or minimum gives a larger rise, so there the step is probably slower. The products lie above this saddle, so the whole step can be far slower.", "rates": [{"celsius": 100, "log10_per_second": {"r²SCAN+rVV10": 1.4, "HSE06-D3(BJ)": 0.4, "rev-vdW-DF2": 3.1, "RPBE": null}, "spread_in_decades": 2.7}, {"celsius": 200, "log10_per_second": {"r²SCAN+rVV10": 4.0, "HSE06-D3(BJ)": 3.2, "rev-vdW-DF2": 5.4, "RPBE": null}, "spread_in_decades": 2.2}, {"celsius": 300, "log10_per_second": {"r²SCAN+rVV10": 5.7, "HSE06-D3(BJ)": 5.1, "rev-vdW-DF2": 6.8, "RPBE": null}, "spread_in_decades": 1.7}, {"celsius": 400, "log10_per_second": {"r²SCAN+rVV10": 6.9, "HSE06-D3(BJ)": 6.4, "rev-vdW-DF2": 7.9, "RPBE": null}, "spread_in_decades": 1.5}]}, {"of": "Backwards from intermediate 2 over saddle 1.", "rates": [{"celsius": 100, "log10_per_second": {"r²SCAN+rVV10": -0.1, "HSE06-D3(BJ)": -0.6, "rev-vdW-DF2": 1.5, "RPBE": 3.7}, "spread_in_decades": 2.1}, {"celsius": 200, "log10_per_second": {"r²SCAN+rVV10": 2.6, "HSE06-D3(BJ)": 2.2, "rev-vdW-DF2": 3.9, "RPBE": 5.6}, "spread_in_decades": 1.7}, {"celsius": 300, "log10_per_second": {"r²SCAN+rVV10": 4.4, "HSE06-D3(BJ)": 4.0, "rev-vdW-DF2": 5.4, "RPBE": 6.8}, "spread_in_decades": 1.4}, {"celsius": 400, "log10_per_second": {"r²SCAN+rVV10": 5.6, "HSE06-D3(BJ)": 5.3, "rev-vdW-DF2": 6.5, "RPBE": 7.7}, "spread_in_decades": 1.2}]}]}, "notes": ["A separate search over sites and conformers found no product of this equation alone that lies more than 0.05 eV below this path's.", "HSE06-D3(BJ)'s exact exchange is on VASP's coarser grid (PRECFOCK = Fast). "], "states": {"about": "All of these are r²SCAN+rVV10's, unless a key names another method. An atom's number is its place in the cell, and a bonded neighbour is any atom within about 1.3 times the sum of the covalent radii, which at a saddle can be a mere contact. Energies count from the surface before the step, with any arriving gas far away. An imaginary wavenumber is from DFT's curvature along a direction that the optimiser's model gave, so its size is roughly a lower limit. Stiff vibrations are the harmonic ones above 1300 cm⁻¹, of the atoms around the reacting bonds alone. A slab's gap and edges are those of the whole thin slab at its k-points, surface states and underside included, so they aren't the material's own. Where a molecule has no bound empty level, its LUMO is a state of its box. The dipole is the whole cell's, and is positive where its positive end is on top. Bader's charges are from VASP's smooth valence density, in basins that critic2 found, and in tests lay up to 0.23 e from those of our DFT code (about 6% of Si's, and 10% of H's). ", "in_order": [{"state": "the surface before the step", "is": "a minimum", "lengths_Å": {"O121–H124": 0.96}, "stiff_vibrations_per_cm": [3812], "bonded_neighbours_Å": {"O109": "Hf107 2.16, Hf100 2.16, Hf97 2.19", "O121": "H124 0.96, Hf97 2.04", "H124": "O121 0.96"}, "bader_charges_e": {"O109": -1.35, "O121": -1.29, "H124": 0.61}, "gap_eV": {"r²SCAN+rVV10": 4.84, "HSE06-D3(BJ)": 5.93}, "band_edges_from_the_vacuum_eV": {"r²SCAN+rVV10": {"highest_filled": -7.02, "lowest_empty": -2.18}, "HSE06-D3(BJ)": {"highest_filled": -7.75, "lowest_empty": -1.82}}, "dipole_e_Å": 0.01}, {"state": "the arriving gas", "is": "a molecule of SnI₄", "lengths_Å": {"Sn127–I129": 2.68}, "bonded_neighbours_Å": {"Sn127": "I130 2.68, I129 2.68, I131 2.68, I128 2.68", "I129": "Sn127 2.68"}, "bader_charges_e": {"Sn127": 1.27, "I129": -0.32}, "homo_lumo_gap_eV": {"r²SCAN+rVV10": 2.82, "HSE06-D3(BJ)": 3.49}}, {"state": "the adsorbed complex", "is": "a minimum off the path, the lowest that was found with the gas whole, which may lie at another site", "energy_eV": -1.41, "lengths_Å": {"Sn127–I129": 2.82, "Sn127–O121": 2.09, "I129–Hf101": 3.12}, "stiff_vibrations_per_cm": [3591], "bonded_neighbours_Å": {"Hf101": "O80 2.02, O113 2.10, O105 2.11, O111 2.15, O95 2.16, O89 2.25, I129 3.12", "O121": "H124 0.98, Sn127 2.09, Hf97 2.22", "Sn127": "O121 2.09, I131 2.71, I128 2.80, I129 2.82, I130 2.83", "I129": "Sn127 2.82, Hf101 3.12"}, "bader_charges_e": {"Hf101": 2.62, "O121": -1.31, "Sn127": 1.55, "I129": -0.41, "sum over the atoms from the gas": 0.01}, "gap_eV": {"r²SCAN+rVV10": 2.0, "HSE06-D3(BJ)": 2.67}, "dipole_e_Å": -0.29, "other_bonds_since_the_reactants": "Hf101–I129, Hf108–I130 and O121–Sn127 formed"}, {"state": "the path's start", "is": "a minimum", "energy_eV": -1.28, "lengths_Å": {"H124–I129": 2.51, "Sn127–O109": 3.58, "O121–H124": 0.98, "Sn127–I129": 2.9}, "other_bonds_since_the_reactants": "Hf100–I128, Hf107–I131 and O121–Sn127 formed"}, {"state": "saddle 1", "is": "a saddle", "energy_eV": -0.96, "lengths_Å": {"H124–I129": 2.54, "Sn127–O109": 2.53, "O121–H124": 0.98, "Sn127–I129": 3.0}, "angles_deg": {"O121–H124–I129": 121, "Sn127–I129–H124": 53, "I129–Sn127–O109": 105}, "stiff_vibrations_per_cm": [3499], "bonded_neighbours_Å": {"O109": "Hf97 2.12, Hf107 2.13, Hf100 2.62, Sn127 2.53", "O121": "H124 0.98, Sn127 2.09, Hf97 2.29", "H124": "O121 0.98", "Sn127": "O121 2.09, O109 2.53, I130 2.74, I131 2.76, I128 2.83, I129 3.00", "I129": "Sn127 3.00"}, "bader_charges_e": {"O109": -1.35, "O121": -1.28, "H124": 0.61, "Sn127": 1.61, "I129": -0.52}, "gap_eV": {"r²SCAN+rVV10": 1.7, "HSE06-D3(BJ)": 2.35}, "dipole_e_Å": -0.57, "other_bonds_since_the_reactants": "Hf100–I128, Hf107–I131 and O121–Sn127 formed, and Hf100–O109 parted"}, {"state": "intermediate 1", "is": "a minimum", "energy_eV": -1.08, "lengths_Å": {"H124–I129": 2.6, "Sn127–O109": 2.14, "O121–H124": 0.97, "Sn127–I129": 2.96}, "other_bonds_since_the_reactants": "Hf100–I128, Hf107–I131 and O121–Sn127 formed, and Hf100–O109 parted"}, {"state": "saddle 2", "is": "a saddle", "energy_eV": -1.08, "lengths_Å": {"H124–I129": 2.55, "Sn127–O109": 2.13, "O121–H124": 0.98, "Sn127–I129": 3.01}, "angles_deg": {"O121–H124–I129": 122, "Sn127–I129–H124": 53, "I129–Sn127–O109": 100}, "stiff_vibrations_per_cm": [3549], "bonded_neighbours_Å": {"O109": "Hf107 2.08, Hf97 2.10, Sn127 2.13", "O121": "H124 0.98, Sn127 2.12, Hf97 2.29", "H124": "O121 0.98", "Sn127": "O121 2.12, O109 2.13, I130 2.74, I131 2.78, I128 2.90, I129 3.01", "I129": "Sn127 3.01"}, "bader_charges_e": {"O109": -1.32, "O121": -1.31, "H124": 0.63, "Sn127": 1.72, "I129": -0.53}, "gap_eV": {"r²SCAN+rVV10": 2.0, "HSE06-D3(BJ)": 2.65}, "dipole_e_Å": -0.72, "other_bonds_since_the_reactants": "Hf100–I128, Hf107–I131 and O121–Sn127 formed, and Hf100–O109 parted"}, {"state": "intermediate 2", "is": "a minimum", "energy_eV": -1.89, "lengths_Å": {"H124–I129": 2.35, "Sn127–O109": 2.19, "O121–H124": 1.0, "Sn127–I129": 4.75}, "stiff_vibrations_per_cm": [3063], "bonded_neighbours_Å": {"O109": "Sn127 2.19, Hf97 2.28, Hf107 2.32, Hf100 2.35", "O121": "H124 1.00, Sn127 2.05, Hf97 2.17", "H124": "O121 1.00", "Sn127": "O121 2.05, O109 2.19, I128 2.71, I131 2.71, I130 2.73", "I129": "Hf101 3.01"}, "bader_charges_e": {"O109": -1.36, "O121": -1.32, "H124": 0.63, "Sn127": 1.69, "I129": -0.65}, "gap_eV": {"r²SCAN+rVV10": 1.8, "HSE06-D3(BJ)": 2.42}, "dipole_e_Å": -0.44, "other_bonds_since_the_reactants": "Hf100–I128, Hf101–I129, Hf107–I131 and O121–Sn127 formed"}, {"state": "saddle 3", "is": "a saddle", "energy_eV": -0.87, "lengths_Å": {"H124–I129": 1.63, "Sn127–O109": 2.26, "O121–H124": 2.24, "Sn127–I129": 4.59}, "angles_deg": {"O121–H124–I129": 126, "Sn127–I129–H124": 29, "I129–Sn127–O109": 106}, "imaginary_wavenumber_per_cm": 308, "stiff_vibrations_per_cm": [2129], "bonded_neighbours_Å": {"O109": "Hf107 2.26, Hf100 2.28, Hf97 2.29, Sn127 2.26", "O121": "Sn127 1.96, Hf97 2.06", "H124": "I129 1.63", "Sn127": "O121 1.96, O109 2.26, I128 2.71, I131 2.73, I130 2.77", "I129": "H124 1.63, Hf101 3.25"}, "bader_charges_e": {"O109": -1.38, "O121": -1.24, "H124": 0.04, "Sn127": 1.71, "I129": -0.01}, "gap_eV": {"r²SCAN+rVV10": 2.75, "HSE06-D3(BJ)": 3.42}, "dipole_e_Å": -0.26, "other_bonds_since_the_reactants": "Hf100–I128, Hf101–I129, Hf107–I131 and O121–Sn127 formed"}, {"state": "the path's end", "is": "a minimum", "energy_eV": -0.91, "lengths_Å": {"H124–I129": 1.65, "Sn127–O109": 2.26, "O121–H124": 2.83, "Sn127–I129": 4.58}, "stiff_vibrations_per_cm": [1987], "bonded_neighbours_Å": {"O109": "Hf107 2.26, Hf100 2.28, Hf97 2.30, Sn127 2.26", "O121": "Sn127 1.95, Hf97 2.04", "H124": "I129 1.65", "Sn127": "O121 1.95, O109 2.26, I128 2.71, I131 2.73, I130 2.78", "I129": "H124 1.65, Hf101 3.29"}, "bader_charges_e": {"O109": -1.38, "O121": -1.23, "H124": 0.01, "Sn127": 1.71, "I129": -0.01}, "gap_eV": {"r²SCAN+rVV10": 2.83, "HSE06-D3(BJ)": 3.49}, "dipole_e_Å": -0.23, "other_bonds_since_the_reactants": "Hf100–I128, Hf101–I129, Hf107–I131 and O121–Sn127 formed"}, {"state": "the surface after the step", "is": "a minimum", "lengths_Å": {"Sn127–O109": 2.35}, "bonded_neighbours_Å": {"O109": "Hf107 2.24, Hf97 2.27, Hf100 2.27, Sn127 2.35", "O121": "Sn127 1.95, Hf97 2.04", "Sn127": "O121 1.95, O109 2.35, I128 2.72, I130 2.73, I131 2.74"}, "bader_charges_e": {"O109": -1.38, "O121": -1.23, "Sn127": 1.69}, "gap_eV": {"r²SCAN+rVV10": 2.72, "HSE06-D3(BJ)": 3.4}, "band_edges_from_the_vacuum_eV": {"r²SCAN+rVV10": {"highest_filled": -6.75, "lowest_empty": -4.04}, "HSE06-D3(BJ)": {"highest_filled": -7.21, "lowest_empty": -3.81}}, "dipole_e_Å": -0.33, "other_bonds_since_the_reactants": "Hf100–I128, Hf107–I131 and O121–Sn127 formed"}, {"state": "the leaving gas", "is": "a molecule of HI", "lengths_Å": {"H124–I129": 1.61}, "stiff_vibrations_per_cm": [2342], "bonded_neighbours_Å": {"H124": "I129 1.61", "I129": "H124 1.61"}, "bader_charges_e": {"H124": -0.04, "I129": 0.04}, "homo_lumo_gap_eV": {"r²SCAN+rVV10": 5.61, "HSE06-D3(BJ)": 6.2}}]}, "structures": {"about": "Positions in Å of the reacting groups and the atoms that hold them, with the vacuum along +z. The slab is periodic in its plane, so two bonded atoms may be printed a cell apart. The minima and saddles are r²SCAN+rVV10's.", "the path's start": "Hf97 -3.58 9.31 14.68; Hf100 -1.13 6.88 14.88; Hf101 -6.71 10.57 14.85; Hf107 -0.60 10.86 15.10; O109 -1.60 8.96 15.33; O121 -3.81 8.68 16.82; H124 -4.73 8.98 16.99; Sn127 -2.90 9.11 18.66; I128 -1.02 7.07 18.08; I129 -5.38 10.61 18.78; I130 -3.17 8.28 21.23; I131 -1.21 11.22 18.34", "saddle 1": "Hf97 -3.62 9.33 14.74; Hf100 -1.09 6.81 14.90; Hf101 -6.73 10.57 14.85; Hf107 -0.61 10.90 15.14; O109 -1.75 9.20 15.73; O121 -3.89 8.44 16.83; H124 -4.72 8.81 17.18; Sn127 -2.47 9.19 18.16; I128 -0.66 7.02 17.95; I129 -4.78 11.10 18.28; I130 -3.18 8.32 20.66; I131 -0.70 11.30 18.41", "saddle 2": "Hf97 -3.67 9.37 14.79; Hf100 -1.04 6.67 14.87; Hf101 -6.76 10.57 14.86; Hf107 -0.63 10.96 15.14; O109 -2.03 9.73 16.06; O121 -3.97 8.44 16.86; H124 -4.83 8.77 17.20; Sn127 -2.58 9.46 18.10; I128 -0.77 7.21 17.84; I129 -5.10 11.10 18.19; I130 -3.21 8.54 20.61; I131 -0.76 11.51 18.58", "saddle 3": "Hf97 -3.67 9.30 14.78; Hf100 -1.09 6.84 14.85; Hf101 -6.75 10.57 14.86; Hf107 -0.59 10.89 15.12; O109 -1.57 8.92 15.64; O121 -3.91 8.71 16.74; H124 -5.37 9.51 18.24; Sn127 -2.25 8.70 17.79; I128 -0.41 6.72 18.00; I129 -6.30 10.84 18.07; I130 -3.58 8.29 20.18; I131 -1.20 11.18 18.27", "the path's end": "Hf97 -3.67 9.30 14.77; Hf100 -1.09 6.84 14.85; Hf101 -6.74 10.57 14.86; Hf107 -0.59 10.89 15.12; O109 -1.57 8.93 15.63; O121 -3.92 8.71 16.71; H124 -5.53 9.72 18.81; Sn127 -2.28 8.72 17.77; I128 -0.45 6.73 18.02; I129 -6.22 11.03 18.08; I130 -3.71 8.31 20.12; I131 -1.21 11.18 18.29"}, "notes_on_the_results": {"doubts": ["The barrier counts from a well 0.48 eV below the whole adsorbed gas, in which a ligand has passed to the surface (Hf101–I129 formed). It isn't that of a direct exchange."]}, "run_times": ["search for the step's paths with the learned potential PET-MAD and D3(BJ) (131 atoms): 3,563 s on 16 vCPUs (Intel Xeon).", "first guesses at the step's saddles with the learned potential PET-MAD and D3(BJ) (131 atoms): 525 s on 16 vCPUs (AMD EPYC).", "searches for saddles and their ends with a learned potential, and not DFT, 3 runs (131 atoms): 24 to 264 s each on one shared H100.", "turning groups about their bonds, with no energies: 3 s on 4 vCPUs (Intel Xeon).", "relaxations with a learned potential, and not DFT, 2 runs (129 to 131 atoms): 18 to 31 s each on one shared H100.", "checks of the proposed structures with the learned potential PET-MAD and D3(BJ), 2 runs (131 atoms): 31 to 224 s each on 8 vCPUs (Intel Xeon).", "r²SCAN+rVV10 relaxation in VASP, with the learned potential PET-MAD choosing the steps (126 atoms): 1,140 s on 16 vCPUs (Intel Xeon).", "r²SCAN+rVV10 single point in VASP, after a rough start in RPBE, 18 runs (126 to 131 atoms): 501 to 3,923 s each on 32 vCPUs (AMD EPYC, Intel Xeon).", "r²SCAN+rVV10 relaxation of a molecule in VASP, with the learned potential PET-MAD choosing the steps, 2 runs (2 to 5 atoms): 66 to 139 s each on 8 vCPUs (AMD EPYC).", "r²SCAN+rVV10 single point of a molecule in VASP, after a rough start in RPBE, 2 runs (2 to 5 atoms): 98 to 830 s each on 8 vCPUs (AMD EPYC).", "r²SCAN+rVV10 search for saddles and their ends in VASP, with the learned potential PET-MAD choosing the steps (131 atoms): 19,078 s on 32 vCPUs (AMD EPYC).", "r²SCAN+rVV10 relaxation in VASP, with the learned potential PET-MAD choosing the steps, 10 runs (126 to 131 atoms): 644 to 1,744 s each on 32 vCPUs (AMD EPYC, Intel Xeon).", "search for the lowest product with the learned potential PET-MAD and D3(BJ) (131 atoms): 567 s on 16 vCPUs (AMD EPYC).", "rev-vdW-DF2 single point of a molecule in VASP, after a rough start in RPBE, 2 runs (2 to 5 atoms): 36 to 1,281 s each on 8 vCPUs (AMD EPYC, Intel Xeon).", "RPBE single point of a molecule in VASP, after a rough start in RPBE, 2 runs (2 to 5 atoms): 21 to 624 s each on 8 vCPUs (Intel Xeon).", "HSE06-D3(BJ) single point of a molecule in VASP, after a rough start in RPBE, 2 runs (2 to 5 atoms): 22 to 510 s each on 8 vCPUs (AMD EPYC, Intel Xeon).", "rev-vdW-DF2 single point in VASP, after a rough start in RPBE, 8 runs (126 to 131 atoms): 922 to 1,091 s each on 16 vCPUs (AMD EPYC, Intel Xeon).", "RPBE single point in VASP, after a rough start in RPBE, 8 runs (126 to 131 atoms): 528 to 1,248 s each on 16 vCPUs (AMD EPYC, Intel Xeon).", "HSE06-D3(BJ) single point in VASP, after a rough start in RPBE, 8 runs (126 to 131 atoms): 1,432 to 11,028 s each on 32 vCPUs (AMD EPYC).", "r²SCAN+rVV10 force constants by finite differences in VASP, 8 runs (126 to 131 atoms): 5,380 to 11,833 s each on 32 vCPUs (AMD EPYC, Intel Xeon).", "r²SCAN+rVV10 force constants by finite differences in VASP, 2 runs (2 to 5 atoms): 264 to 1,352 s each on 8 vCPUs (AMD EPYC, Intel Xeon)."]}